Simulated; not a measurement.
{"formula": "Sc2Ag2In", "space_group": "P4/mbm", "property": "electric field gradients and quadrupole couplings", "method": {"name": "r²SCAN", "program": "dft", "known_error": "In our tests on 74 crystals, 83 quadrupole couplings of various elements lay typically 10% from the measured ones, and within 25% four times in five, though small ones can be far off."}, "notes": ["The gradients are for atoms at rest. Vzz is the tensor's principal value of largest size. A coupling is the size of eQVzz/h, for the isotope's tabulated quadrupole moment Q (Stone, IAEA, INDC(NDS)-0833, 2021).", "Spin–orbit coupling is left out, which can move the gradients at and beside In. In our tests it moved some heavy elements' by next to nothing, and Bi's in Bi₂Se₃ by over half."], "caution": "Some of these results are doubtful; see the notes after them.", "structure": {"cell": {"a": 7.623, "c": 3.537}, "sites": [["Sc", "4g", 0.1674, 0.6674, 0], ["Ag", "4h", 0.3709, 0.8709, 0.5], ["In", "2b", 0, 0, 0.5]], "relaxed_in": "r²SCAN", "starting_structure": "a calculated one from the Alexandria database"}, "values": {"sites": {"Sc": {"Vzz_1e21_V_per_m2": -2.2, "asymmetry": 0.94, "isotope": "45Sc", "quadrupole_coupling_size_MHz": 11.7, "highest_NQR_line_MHz": 2.27}, "Ag": {"Vzz_1e21_V_per_m2": -6.04, "asymmetry": 0.72}, "In": {"Vzz_1e21_V_per_m2": 9.84, "asymmetry": 0.0, "Vzz_axis": "along c", "isotope": "115In", "quadrupole_coupling_size_MHz": 184, "highest_NQR_line_MHz": 30.6}}}, "ground_state": {"method": "r²SCAN", "program": "dft", "energy_above_hull_meV_per_atom": 49, "magnetic_order": "none"}, "notes_on_the_results": {"notes": ["By Löwdin's projections, In's p orbital along the axis of Vzz holds 0.77 electrons, and the two across it 1.02 each on average. These counts move charge from anions to cations, so they compare only between sites with like neighbours, and to about 0.03 electron. In our tests such counts followed large changes of a gradient, but not always those of about 10%.", "At Sc and Ag, a coarser mesh of k-points may change the gradient by up to a quarter, or by 0.04 × 10²¹ V/m² where it is small.", "Where the asymmetry is near 1, Vzz's sign and axis say little."]}, "run_times": {"this_property": ["r²SCAN single point with electric field gradients (10 atoms, 1,944 k-points): 19 s on 16 vCPUs (AMD EPYC).", "r²SCAN single point with electric field gradients (10 atoms, 882 k-points): 27 s on 4 vCPUs (AMD EPYC).", "r²SCAN single point (10 atoms, 448 k-points): 29 s on 4 vCPUs (AMD EPYC).", "Together these used 8.8 vCPU-minutes."]}}